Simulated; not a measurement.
{"formula": "C18F16", "space_group": "P-1", "property": "effective masses", "method": {"name": "r²SCAN+rVV10 without spin–orbit coupling or phonons, as the bare bands' conductivity masses, averaged over each edge's carriers at 300 K", "program": "The DFT code and BoltzTraP2 26.3.1"}, "notes": ["A carrier's mass is the harmonic mean over directions.", "The distance to the next band is the least at one k-point, among the states within 0.1 eV of the edge.", "A density-of-states mass gives the effective density of states at 300 K, and can lie under the conductivity mass where a band isn't parabolic.", "Values are capped at 50 mₑ. A heavier mass is only rough, and the interpolation's noise can make it far too light.", "Coordinates of k are in the reciprocal axes of the conventional cell.", "The remaining notes are on the crystal's structure and ground state.", "In a crystal of molecules, the gap in r²SCAN+rVV10 was typically 35 to 45% narrower than by G₀W₀ in our tests."], "structure": {"cell": {"a": 5.386, "b": 9.289, "c": 9.191, "alpha": 67.66, "beta": 73.32, "gamma": 75.63}, "sites": [["C", "2i", 0.063, 0.2477, 0.0166], ["C", "2i", 0.0793, 0.3563, 0.2121], ["C", "2i", 0.1402, 0.7078, 0.6841], ["C", "2i", 0.155, 0.8188, 0.8813], ["C", "2i", 0.1812, 0.3347, 0.0638], ["C", "2i", 0.1649, 0.8124, 0.3814], ["C", "2i", 0.2509, 0.6843, 0.5261], ["C", "2i", 0.2539, 0.7954, 0.7338], ["C", "2i", 0.4191, 0.5594, 0.5087], ["F", "2i", 0.0975, 0.1666, 0.6004], ["F", "2i", 0.1576, 0.2308, 0.8732], ["F", "2i", 0.1944, 0.4426, 0.2532], ["F", "2i", 0.2259, 0.9509, 0.3641], ["F", "2i", 0.2694, 0.9031, 0.9243], ["F", "2i", 0.2764, 0.7808, 0.2454], ["F", "2i", 0.3881, 0.3997, 0.9644], ["F", "2i", 0.4646, 0.8583, 0.6388]], "relaxed_in": "r²SCAN+rVV10", "starting_structure": "a measured one from the Crystallography Open Database"}, "values": {"electron_mass_mₑ": "over 50", "electron_masses_by_direction_mₑ": {"at 5° from a": 43, "at 9° from b": "over 50", "normal to the ab plane": "over 50"}, "electron_density_of_states_mass_mₑ": 21, "effective_density_of_conduction_states_at_300_K_per_cm3": 2.4e+21, "conduction_bottom_at": "zone-boundary point k = (0, 0, 0.5)", "distance_to_the_next_conduction_band_eV": 1.48, "hole_mass_mₑ": 11, "hole_masses_by_direction_mₑ": {"at 5° from a": 4.2, "at 6° from [01−1]": 33, "at 7° from [1−1−1]": "over 50"}, "hole_density_of_states_mass_mₑ": 9.8, "effective_density_of_valence_states_at_300_K_per_cm3": 7.7e+20, "valence_top_at": "zone-boundary point k = (0, 0.5, 0.5)", "distance_to_the_next_valence_band_eV": 0.23}, "ground_state": {"method": "r²SCAN+rVV10", "program": "dft", "energy_above_hull_meV_per_atom": 340, "magnetic_order": "none"}, "notes_on_the_results": {"notes": ["The conduction band comes within 0.02 eV of its bottom at the zone-boundary point k = (0, 0.5, 0.5) too.", "Electrons, whose edge lies at the zone-boundary point k = (0, 0, 0.5): 43.0 mₑ at 5° from a, 210 at 9° from b and 4400 normal to the ab plane, with a harmonic mean of 110. Their band comes within 0.02 eV of that edge at the zone-boundary point k = (0, 0.5, 0.5), where the gap counts as direct. Their density-of-states mass, with all bands and valleys, is 21.0 mₑ. At the edge's own wavevector, the next band lies 1.66 eV higher. Among the states within 0.1 eV of the edge, that vertical distance falls to about 1.48 eV.", "Holes, whose edge lies at the zone-boundary point k = (0, 0.5, 0.5): 4.23 mₑ at 5° from a, 32.6 at 6° from [01−1] and 300 at 7° from [1−1−1], with a harmonic mean of 11.1. Their density-of-states mass, with all bands and valleys, is 9.81 mₑ. At the edge's own wavevector, the next band lies 0.27 eV lower. Among the states within 0.1 eV of the edge, that vertical distance falls to about 0.23 eV.", "The remaining notes are on the crystal's structure and ground state.", "Its volume ends 9% smaller than in the measured structure from which it began. The calculation leaves out thermal and zero-point expansion."], "on_the_method": {"known_error": "We have no test on crystals of molecules or on bands as narrow as its electrons' and holes', whose masses depend strongly on the functional, and whose real carriers often hop as small polarons."}}, "run_times": {"this_property": ["r²SCAN+rVV10 single point with band energies, 5 runs (34 atoms, 36 k-points): from 11 s (bands at 1 k-point) to 44 s (bands at 320 k-points) on 16 vCPUs (AMD EPYC), summing to 2.1 min.", "BoltzTraP2, band interpolation and Boltzmann transport (34 atoms, 4 bands, 252 irreducible k-points): 3 s on 4 vCPUs (AMD EPYC).", "Together these used 34 vCPU-minutes."]}}